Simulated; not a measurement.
{"formula": "In0.733Y0.267Te", "space_group": "Fm-3m", "property": "random alloy", "of": {"alloy": "In1-xYxTe", "x": 0.267}, "method": {"name": "r²SCAN+rVV10 on a special quasirandom cell of 60 atoms, at 0 K and without the entropy of mixing", "program": "The DFT code, and icet 4.0 for the arrangement", "known_error": "We have no test on such alloys, and in our tests on eight alloys of two metals, the mixing energy missed the measured or fitted one by 17 meV per atom on average, and by 48 in Cu–Au."}, "notes": ["Neither end member was found to have moments, and the cell was calculated without spin.", "The distances are means over each shared site's 6 nearest atoms.", "The formation energy is relative to fcc In, hcp Y (ferromagnetic in r²SCAN+rVV10, unlike the real metal; the moments lower that metal by about 40 meV per Y atom) and trigonal Te."], "caution": "Some of these results are doubtful; see the notes after them.", "structure": {"cell": {"a": 6.314}, "sites": [[{"In": 0.733, "Y": 0.267}, "4a", 0, 0, 0], ["Te", "4b", 0.5, 0.5, 0.5]], "relaxed_in": "r²SCAN+rVV10", "starting_structure": "one between the relaxed InTe and YTe, both begun in the structure of InTe, which is a measured one from the Crystallography Open Database"}, "values": {"mixing_energy_meV_per_atom": -53.3, "interaction_parameter_eV_per_shared_site": -0.545, "formation_energy_eV_per_atom": -0.751, "density_g_per_cm3": 6.22, "volume_Å3_per_atom": 31.44, "volume_above_vegards_law_percent": 6.8, "mean_nearest_neighbour_distances_Å": {"In–Te": 3.18, "Y–Te": 3.09}}, "ground_state": {"method": "r²SCAN+rVV10", "program": "dft", "energy_above_hull_meV_per_atom": 74}, "notes_on_the_results": {"notes": ["By a learned potential, YTe would distort in this structure and gain 7 meV per atom. Its energy and volume leave that out, while the alloy's cell was free to distort, so the mixing energy may be too low, and the departure from Vegard's law may be the distortion's.", "Among measured and predicted phases the hull is of In4Te3 (Pnnm), Y2Te3 (Fddd) and InTe (R3m), and lies 127 meV per atom below the end members in this structure, from which the mixing energy is taken.", "The mixing energy takes the end members on their usual meshes, and would be −51.9 meV per atom with them on the cell's own k-points. In our tests on small cells of metals, the k-points left errors of up to 4 meV per atom in the mixing energy.", "The structure is the supercell's average, in InTe's symmetry, and the atoms lie up to 0.17 Å from its sites. A learned potential took the relaxation's first steps, and DFT finished it."]}, "run_times": {"this_property": ["r²SCAN+rVV10 single point, 3 runs (2 atoms): from 7 s (1,024 k-points, light settings) to 9 s (5×5×5 k-mesh, spin-polarised) on 4 vCPUs (Intel Xeon), summing to 24 s.", "r²SCAN+rVV10 relaxation, 3 runs (2 atoms): from 10 s (12×12×12 k-mesh, spin-polarised, 5 steps) to 20 s (15×15×15 k-mesh, 4 steps) on 4 vCPUs, summing to 43 s.", "r²SCAN+rVV10 single point with band energies (2 atoms, 9×9×9 k-mesh, bands at 132 k-points): 8 s on 4 vCPUs (Intel Xeon).", "r²SCAN+rVV10 single point with density of states (2 atoms, 13×13×13 k-mesh): 8 s on 4 vCPUs (Intel Xeon).", "r²SCAN+rVV10+SOC single point with density of states (2 atoms, 13×13×13 k-mesh): 17 s on 4 vCPUs (Intel Xeon).", "The learned potential PET-MAD, first guess at the structure, which DFT may not use (2 atoms): 13 s on 4 vCPUs (AMD EPYC).", "r²SCAN+rVV10 single point, 7 runs (2 atoms): from 5 s (5×5×5 k-mesh, spin-polarised) to 29 s (1,800 k-points) on 4 vCPUs (AMD EPYC), summing to 84 s.", "r²SCAN+rVV10 single point (60 atoms, 60 k-points): 3.7 min on 16 vCPUs (AMD EPYC).", "r²SCAN+rVV10 relaxation, 4 runs (2 atoms): from 5 s (9×9×9 k-mesh, 2 steps) to 9 s (15×15×15 k-mesh, 3 steps) on 4 vCPUs (AMD EPYC), summing to 28 s.", "r²SCAN+rVV10 relaxation (60 atoms, 3×3×3 k-mesh, 5 steps): 3.2 min on 16 vCPUs (AMD EPYC).", "r²SCAN+rVV10 single point with band energies (2 atoms, 9×9×9 k-mesh, bands at 132 k-points): 5 s on 4 vCPUs (AMD EPYC).", "The learned potential PET-MAD, relaxations of the shaken end members, with the choice of their supercell (60 atoms): 76 s on 4 vCPUs (AMD EPYC).", "icet and the learned potential PET-MAD, search for a special quasirandom structure, and its relaxation to start DFT from (60 atoms): 41 s on 4 vCPUs (AMD EPYC).", "Together these used 2.2 vCPU-hours.", "Of these, the runs added for a random alloy's supercell (methods run: r²SCAN+rVV10, a learned potential) used 2.2 vCPU-hours.", "A calculation may also rest on runs that weren't added for it.", "Its runs, timed or not, include those on its pure end members."]}}